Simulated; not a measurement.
{"material": "amorphous SiO₂/largely crystalline HfO₂ with an oxide layer of 75% Zr and 25% Ca", "family": "dipole layers between amorphous silica and largely crystalline hafnia", "design": {"dopant": "Zr", "codopant": "Ca", "share": 25}, "added_cations_1e14_per_cm2": {"Ca": 1.81, "Zr": 5.44}, "method": "Learned potentials made this structure. NEP89 quenched the two films, and PET-MAD relaxed them, and then, with every mass set to 25 u, melted the middle of the stack at 5000 K, held it at 3200 K for 4.5 ps, cooled it to 1400 K in 9 ps and then to 100 K, and relaxed it. r²SCAN at 500 eV (PAW, Γ point, dipole correction) then relaxed it for up to 12 steps, towards 0.12 eV/Å. Atoms tagged 0 stayed where the potentials put them, and those tagged 2 moved as one body. The undoped stacks' and crystalline oxides' values were calculated beforehand in the DFT code, with the same PAW files. A threshold shift is the vacuum step of a blank, which is the same stack with a layer of HfO₂, less this stack's.", "check_against_measurements": "This method missed its check: for six elements, differences between mean shifts were 0.32 V off, where 0.25 was allowed and predicting no change gives 0.44. That supports a large change's direction, and not its size. The other quantities are unchecked. No measured shift was compared for Ca. No measured shift was compared for Zr.", "limits": "There is no silicon channel, gate metal or fixed charge, and the layer was put at the interface by hand. The potentials have no explicit long-range electrostatics. PET-MAD's energies favour large dipoles more than r²SCAN's do, so it probably exaggerates differences between layers. The slab's free faces can set its gap. The melt's height is fixed by an assumed volume for each oxide, which the added thickness mostly repeats.", "note": "This is one small glass. Its step scatters from glass to glass by 0.6 to 1.2 V, depending on the layer, so only the mean of many is a prediction. A state's shares are as the DFT code divides it among the atoms, and another division would give other shares.", "zero_of_the_shifts": "The blank only adds HfO₂ to HfO₂, which should shift nothing, yet its vacuum step lies 0.26 ± 0.05 V from that of the stack with no layer, for an unknown cause. So the zero of these shifts is unsure by about that much, and those from the blank were mostly more negative than the measured ones.", "threshold_shift_of_all_cells_V": {"mean": -0.308, "standard_error": 0.065, "cells": 126, "mean_from_the_stack_with_no_layer": -0.053}, "r2SCAN": {"vacuum_step_hafnia_less_silica_eV": -2.469, "slab_gap_eV": 2.452, "highest_filled_state_shares": {"O": 0.94, "Si": 0.04, "Hf": 0.0, "Zr": 0.0, "Ca": 0.01}, "lowest_empty_state_shares": {"O": 0.47, "Si": 0.0, "Hf": 0.53, "Zr": 0.0, "Ca": 0.0}, "threshold_shift_V": 0.847, "largest_force_left_eV_per_angstrom": 0.086, "dopants": {"Ca": {"effective_coordination_number": 4.11, "oxygen_bond_angstrom": 2.3, "share_of_its_oxygens_on_Si": 0.6, "share_of_its_oxygens_on_Hf": 0.2}, "Zr": {"effective_coordination_number": 4.76, "oxygen_bond_angstrom": 2.047, "share_of_its_oxygens_on_Si": 0.57, "share_of_its_oxygens_on_Hf": 0.26}}, "Si_O_Si_bridges": 38, "oxygens_on_one_Si": 20, "O_O_bonds": 0}, "structure_from_the_learned_potentials": {"cell_angstrom": [10.5, 10.5, 29.0], "elements": "O Si O Si O O O Si Si Si Si O O O O O O O Si O O O O O O O O Si Si O O O Si Si Si Si O O O O O Si O Si Si O O Si O O O Si Si Si O O Si O O O O O O O O O O Si Si O O Si O O O O Hf O Hf O Hf O O O O O O O Hf O O O O Hf O Hf Hf Hf Hf Hf O O O O O O O O Hf Hf O O O O O O O O Hf Hf O O Hf O Hf O O Hf O Hf O Hf O O Hf O Hf O Hf Hf O Hf O O O O Zr Ca Zr O O O Zr O Zr O O O O Ca Zr O O O Zr O", "tags": "1110001101110111100011001101110100101100111100011110000000010000010000011221121111111212211212212211222212111121112221121222222221121121221211221111111111111111111111", "positions_angstrom": [[7.444, 4.704, 14.666], [2.165, 1.9, 12.086], [6.477, 3.085, 9.618], [8.991, 2.382, 6.437], [5.299, 9.043, 7.336], [9.316, 6.219, 5.351], [10.168, 1.28, 15.158], [6.921, 0.082, 10.206], [4.609, 7.704, 7.919], [1.92, 4.692, 11.429], [6.334, 1.266, 12.872], [1.867, 9.907, 10.067], [9.418, 9.768, 7.698], [0.64, 1.434, 11.774], [8.588, 5.266, 12.414], [4.264, 7.773, 9.53], [4.466, 5.012, 9.588], [3.86, 3.095, 8.224], [1.38, 1.75, 6.796], [6.755, 5.609, 5.343], [8.93, 3.409, 10.336], [6.999, 5.614, 9.847], [10.026, 8.776, 5.35], [5.055, 3.831, 6.084], [1.609, 1.277, 16.915], [6.059, 1.02, 11.286], [8.08, 2.36, 7.791], [5.878, 4.476, 10.199], [9.467, 4.699, 11.161], [0.385, 4.532, 11.848], [10.437, 7.407, 7.549], [3.593, 10.178, 15.508], [5.292, 5.45, 6.017], [2.692, 6.386, 6.368], [2.582, 0.734, 9.469], [8.342, 5.941, 8.977], [5.704, 4.595, 11.791], [9.627, 5.742, 9.924], [0.071, 2.704, 6.709], [8.96, 0.892, 5.732], [1.994, 4.244, 9.856], [0.346, 0.376, 16.287], [9.803, 4.015, 14.506], [7.726, 9.252, 13.723], [9.948, 10.167, 6.2], [8.339, 5.241, 7.536], [8.464, 3.611, 5.518], [7.984, 2.447, 9.431], [8.341, 0.984, 10.131], [9.693, 6.578, 14.642], [5.266, 2.26, 13.621], [4.161, 2.634, 6.702], [5.199, 0.071, 7.851], [8.218, 5.172, 5.917], [0.951, 0.298, 6.198], [2.693, 2.35, 6.03], [10.4, 7.28, 5.918], [2.547, 5.174, 7.461], [3.906, 0.121, 8.829], [10.177, 8.723, 9.999], [8.208, 7.57, 8.818], [5.4, 6.366, 7.384], [3.919, 6.022, 5.334], [6.625, 0.3, 8.559], [1.715, 1.569, 8.359], [3.009, 1.657, 10.716], [4.995, 1.237, 6.725], [9.597, 8.398, 8.548], [3.162, 4.442, 8.789], [3.12, 7.67, 7.262], [1.366, 6.71, 5.516], [8.893, 5.288, 14.044], [1.813, 5.77, 16.409], [1.804, 9.65, 23.662], [1.805, 6.152, 23.666], [3.05, 10.324, 18.953], [4.368, 4.403, 19.234], [1.802, 2.649, 23.662], [4.135, 9.409, 17.208], [0.312, 6.305, 19.97], [2.364, 1.762, 18.665], [2.511, 7.609, 14.82], [2.368, 3.995, 18.794], [5.717, 5.857, 20.042], [10.323, 9.554, 19.962], [4.209, 4.402, 21.653], [7.762, 8.371, 18.103], [9.458, 4.407, 21.652], [2.955, 7.9, 23.238], [8.142, 9.48, 15.308], [9.725, 0.206, 17.519], [9.462, 7.9, 21.653], [2.61, 7.912, 17.953], [2.951, 0.9, 23.235], [6.73, 0.902, 21.849], [0.653, 7.361, 15.721], [0.369, 9.65, 22.133], [5.62, 6.151, 22.137], [3.169, 8.292, 19.829], [9.48, 7.724, 19.308], [9.455, 0.906, 21.65], [1.484, 4.402, 21.848], [9.495, 9.654, 23.601], [9.493, 2.654, 23.602], [4.481, 5.711, 17.708], [9.497, 6.152, 23.608], [5.042, 8.441, 19.179], [4.283, 2.438, 18.172], [1.688, 5.94, 18.452], [7.556, 4.399, 19.848], [6.734, 4.403, 21.847], [8.974, 9.839, 12.819], [0.677, 2.028, 19.743], [4.89, 6.248, 13.998], [4.205, 0.901, 21.652], [7.056, 6.151, 23.666], [4.246, 9.652, 23.61], [7.546, 1.852, 16.533], [6.379, 2.079, 18.229], [8.201, 0.902, 23.234], [7.523, 0.514, 19.024], [4.246, 6.149, 23.606], [8.205, 7.901, 23.237], [1.489, 7.901, 21.846], [2.951, 4.399, 23.236], [7.053, 2.654, 23.664], [6.736, 7.9, 21.848], [5.616, 2.653, 22.136], [7.055, 9.65, 23.663], [9.454, 0.954, 19.501], [6.433, 10.313, 13.594], [5.617, 9.65, 22.137], [3.913, 8.698, 12.274], [8.078, 6.236, 19.278], [0.366, 2.652, 22.133], [7.313, 7.773, 13.403], [8.203, 4.402, 23.236], [1.48, 0.901, 21.846], [7.663, 10.108, 17.06], [0.368, 6.152, 22.137], [5.83, 2.945, 20.103], [6.143, 6.98, 18.322], [4.211, 7.907, 21.655], [4.243, 2.651, 23.605], [2.65, 0.983, 13.352], [2.548, 3.498, 12.39], [8.632, 2.481, 14.872], [6.019, 7.431, 11.724], [2.704, 8.139, 10.848], [0.002, 7.252, 17.646], [4.224, 4.183, 15.31], [3.054, 6.289, 19.884], [10.359, 10.088, 11.479], [8.516, 2.798, 19.309], [3.863, 6.167, 15.701], [5.689, 0.179, 17.299], [2.419, 6.227, 11.499], [1.285, 8.983, 12.446], [7.751, 2.056, 13.18], [3.601, 1.99, 15.166], [5.609, 4.409, 13.794], [6.95, 9.111, 10.692], [5.206, 7.806, 16.594], [6.503, 4.193, 18.138], [2.773, 9.39, 13.782], [0.795, 9.438, 15.693]]}, "structure_after_r2SCAN": {"cell_angstrom": [10.5, 10.5, 29.0], "elements": "O Si O Si O O O Si Si Si Si O O O O O O O Si O O O O O O O O Si Si O O O Si Si Si Si O O O O O Si O Si Si O O Si O O O Si Si Si O O Si O O O O O O O O O O Si Si O O Si O O O O Hf O Hf O Hf O O O O O O O Hf O O O O Hf O Hf Hf Hf Hf Hf O O O O O O O O Hf Hf O O O O O O O O Hf Hf O O Hf O Hf O O Hf O Hf O Hf O O Hf O Hf O Hf Hf O Hf O O O O Zr Ca Zr O O O Zr O Zr O O O O Ca Zr O O O Zr O", "tags": "1110001101110111100011001101110100101100111100011110000000010000010000011221121111111212211212212211222212111121112221121222222221121121221211221111111111111111111111", "positions_angstrom": [[7.602, 4.607, 14.663], [2.192, 1.936, 12.04], [6.498, 3.041, 9.601], [8.991, 2.382, 6.437], [5.299, 9.043, 7.336], [9.316, 6.219, 5.351], [10.317, 1.157, 14.919], [6.937, 0.039, 10.182], [4.609, 7.704, 7.919], [1.939, 4.716, 11.417], [6.404, 1.199, 12.832], [1.865, 9.965, 10.068], [9.418, 9.768, 7.698], [0.667, 1.502, 11.701], [8.578, 5.136, 12.368], [4.273, 7.765, 9.524], [4.476, 5.006, 9.576], [3.86, 3.095, 8.224], [1.38, 1.75, 6.796], [6.755, 5.609, 5.343], [8.993, 3.358, 10.287], [7.002, 5.585, 9.837], [10.026, 8.776, 5.35], [5.055, 3.831, 6.084], [1.711, 1.183, 16.715], [6.062, 0.945, 11.27], [8.08, 2.36, 7.791], [5.886, 4.43, 10.153], [9.493, 4.654, 11.11], [0.403, 4.575, 11.833], [10.437, 7.407, 7.549], [3.723, 10.175, 15.38], [5.292, 5.45, 6.017], [2.692, 6.386, 6.368], [2.604, 0.771, 9.46], [8.342, 5.941, 8.977], [5.716, 4.46, 11.739], [9.634, 5.725, 9.905], [0.071, 2.704, 6.709], [8.96, 0.892, 5.732], [1.991, 4.254, 9.852], [0.494, 0.262, 16.047], [9.956, 3.918, 14.39], [7.853, 9.163, 13.571], [9.948, 10.167, 6.2], [8.339, 5.241, 7.536], [8.464, 3.611, 5.518], [8.004, 2.411, 9.416], [8.358, 0.946, 10.12], [9.83, 6.484, 14.484], [5.333, 2.156, 13.602], [4.161, 2.634, 6.702], [5.199, 0.071, 7.851], [8.218, 5.172, 5.917], [0.951, 0.298, 6.198], [2.693, 2.35, 6.03], [10.4, 7.28, 5.918], [2.547, 5.174, 7.461], [3.906, 0.121, 8.829], [10.24, 8.682, 9.975], [8.208, 7.57, 8.818], [5.4, 6.366, 7.384], [3.919, 6.022, 5.334], [6.625, 0.3, 8.559], [1.715, 1.569, 8.359], [3.064, 1.7, 10.691], [4.995, 1.237, 6.725], [9.597, 8.398, 8.548], [3.162, 4.442, 8.789], [3.12, 7.67, 7.262], [1.366, 6.71, 5.516], [9.008, 5.184, 13.964], [1.955, 5.636, 16.146], [1.976, 9.418, 23.37], [1.977, 5.921, 23.375], [3.203, 10.14, 18.673], [4.56, 4.222, 18.915], [1.974, 2.418, 23.371], [4.308, 9.279, 16.979], [0.466, 6.08, 19.692], [2.518, 1.591, 18.449], [2.697, 7.548, 14.641], [2.545, 3.807, 18.477], [5.905, 5.652, 19.766], [10.522, 9.35, 19.694], [4.381, 4.171, 21.361], [7.947, 8.232, 17.938], [9.631, 4.176, 21.36], [3.127, 7.669, 22.946], [8.398, 9.258, 15.131], [9.894, 0.029, 17.273], [9.634, 7.668, 21.362], [2.816, 7.718, 17.667], [3.124, 0.669, 22.943], [6.902, 0.671, 21.558], [0.837, 7.24, 15.496], [0.541, 9.419, 21.841], [5.792, 5.92, 21.845], [3.325, 8.099, 19.555], [9.641, 7.53, 19.045], [9.628, 0.675, 21.358], [1.656, 4.171, 21.556], [9.667, 9.423, 23.309], [9.665, 2.423, 23.311], [4.696, 5.577, 17.463], [9.669, 5.92, 23.317], [5.211, 8.28, 18.963], [4.425, 2.24, 17.896], [1.833, 5.735, 18.181], [7.732, 4.184, 19.539], [6.906, 4.172, 21.555], [9.032, 9.855, 12.678], [0.85, 1.872, 19.544], [5.109, 6.154, 13.841], [4.377, 0.67, 21.361], [7.228, 5.92, 23.374], [4.418, 9.421, 23.319], [7.744, 1.643, 16.326], [6.513, 1.853, 17.966], [8.373, 0.671, 22.943], [7.71, 0.348, 18.81], [4.418, 5.918, 23.314], [8.377, 7.67, 22.945], [1.661, 7.67, 21.555], [3.124, 4.168, 22.945], [7.225, 2.422, 23.372], [6.908, 7.669, 21.557], [5.788, 2.422, 21.845], [7.227, 9.419, 23.372], [9.628, 0.77, 19.235], [6.594, 10.273, 13.593], [5.789, 9.419, 21.846], [3.93, 8.719, 12.201], [8.255, 6.008, 18.932], [0.538, 2.421, 21.842], [7.425, 7.701, 13.223], [8.375, 4.171, 22.944], [1.652, 0.67, 21.554], [7.844, 9.929, 16.828], [0.54, 5.921, 21.845], [6.01, 2.728, 19.824], [6.328, 6.838, 18.081], [4.383, 7.676, 21.364], [4.415, 2.42, 23.313], [2.662, 0.998, 13.289], [2.567, 3.525, 12.375], [8.785, 2.378, 14.7], [6.002, 7.375, 11.647], [2.698, 8.157, 10.802], [0.188, 7.135, 17.404], [4.344, 4.134, 15.147], [3.205, 6.099, 19.598], [10.422, 10.133, 11.369], [8.759, 2.633, 19.017], [4.031, 6.118, 15.486], [5.887, -0.006, 17.086], [2.446, 6.246, 11.488], [1.3, 8.994, 12.389], [7.786, 2.085, 13.042], [3.619, 2.011, 15.071], [5.797, 4.284, 13.705], [6.965, 9.067, 10.655], [5.421, 7.701, 16.375], [6.637, 3.956, 17.86], [2.789, 9.416, 13.704], [1.01, 9.352, 15.446]]}, "run_times": ["melt and quench of 2 cells with the learned potential PET-MAD, 64 runs (166 atoms): 1,982 to 6,646 s each on 4 vCPUs (AMD EPYC, Intel Xeon).", "r²SCAN relaxation, 126 runs (166 atoms): 110 to 870 s each on 16 vCPUs (AMD EPYC, Intel Xeon).", "HSE06 single point, 4 runs (166 atoms): 451 to 991 s each on 16 vCPUs (AMD EPYC, Intel Xeon)."]}